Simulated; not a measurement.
{"formula": "HfPt7", "space_group": "I4/mmm", "property": "plasma frequency and Fermi velocity", "method": {"name": "r²SCAN", "program": "The DFT code and BoltzTraP2 26.3.1", "known_error": "In our tests on 28 metals, its plasma frequencies missed the measured ones by 13% in the median and were mostly too high, most of all in the magnets Fe and FeSn, at 1.7 and 2.6 times the measured."}, "notes": ["BoltzTraP2 interpolated the bands from 1066 irreducible k-points. The sums over the Fermi surface are at 300 K, without spin–orbit coupling. The plasma frequency is Drude's, unscreened. All electrons are taken to have one mean free path λ, which isn't calculated. Correlations that make electrons heavier are left out."], "values": {"plasma_frequency_eV": 3.99, "rms_fermi_velocity_1e5_m_per_s": 3.19, "resistivity_times_mean_free_path_1e-16_ohm_m2": 12.3, "lowest_plasma_frequency_eV": 2.66, "highest_plasma_frequency_eV": 4.51, "resistivity_times_mean_free_path_along_best_axis_1e-16_ohm_m2": 10.1, "resistivity_times_mean_free_path_along_worst_axis_1e-16_ohm_m2": 21.9}, "structure": {"cell": {"a": 3.97, "c": 15.968}, "sites": [["Hf", "2a", 0, 0, 0], ["Pt", "2b", 0, 0, 0.5], ["Pt", "4e", 0, 0, 0.2547], ["Pt", "8g", 0, 0.5, 0.1232]], "relaxed_in": "r²SCAN", "starting_structure": "a calculated one from the Alexandria database"}, "ground_state": {"method": "r²SCAN", "program": "dft", "energy_above_hull_meV_per_atom": 27, "magnetic_order": "none"}, "notes_on_the_results": {"notes": ["The plasma frequency is 4.51 eV in the ab plane and 2.66 along c, with a root mean square of 3.99. On their own k-mesh, these sums have 0.94 states per eV and atom at the Fermi level.", "The resistivity times λ is 10.1 × 10⁻¹⁶ Ω m² in the ab plane and 21.9 along c, with a harmonic mean of 12.3."]}, "run_times": {"this_property": ["r²SCAN single point with band energies, 2 runs (8 atoms, 400 k-points): 20 s (bands at 65 k-points) and 32 s (bands at 161 k-points) on 4 vCPUs.", "r²SCAN single point with band energies, 5 runs (8 atoms, 400 k-points): from 13 s (bands at 320 k-points) to 20 s (bands at 1,066 k-points) on 16 vCPUs (AMD EPYC), summing to 78 s.", "BoltzTraP2, band interpolation and Boltzmann transport, 4 runs (8 atoms): from 5 s (7 bands, 65 irreducible k-points) to 14 s (8 bands, 1,066 irreducible k-points) on 4 vCPUs (AMD EPYC), summing to 35 s.", "Together these used 27 vCPU-minutes."]}}